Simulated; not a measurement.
{"formula": "Ca5Bi3F", "space_group": "I4/mcm", "property": "point defect", "of": {"defect": "La on Ca's site", "site": ["Ca", "4c", 0, 0, 0]}, "method": {"name": "HSE06 supercell at one k-point, with the atoms held where r²SCAN+rVV10 left them after a search in PBEsol, and corrected for its size", "program": "VASP 6.6.1, with our DFT code for the band gap and the permittivities, and pydefect 0.10.1 for the correction"}, "notes": ["Charges from +1 to −1 were calculated, in a supercell of 72 atoms whose images lie 12.2 Å apart. There, at one mean-value k-point, away from Γ, VASP relaxed eleven defect structures with PBEsol, and then, with r²SCAN+rVV10, the best at each charge that the defect held. A relaxation stops, often at its first step in the second functional, once it is predicted to gain under 4 meV more in the first or 8 meV in the second, and that gain is counted. One that runs out of steps may have up to 50 meV left. The size correction (after Kumagai and Oba) uses a static permittivity of 18 to 25 by axis, from our DFT code's perturbation theory with r²SCAN. That functional gives this crystal a direct gap of only 0.48 eV, so the permittivity is a rough one, from a coarse k-mesh that avoids the points of high symmetry. Of two sites it is on the one that is lowest at a charge of +1, by 0.16 eV in PBEsol. Its other charges were started only there, and on another site its levels may differ.", "Only the nearest neighbours are listed, so longer bonds may be left out.", "A shallow level's depth isn't the hybrid's own, since the model takes its mass and permittivity from the study in r²SCAN.", "The remaining notes are on the crystal's structure and ground state.", "Without spin–orbit coupling, the gap in r²SCAN+rVV10 of a compound of Pb, Bi or Po can be far wider than the real one, as it is in PbTe and Bi₂Te₃.", "With spin–orbit coupling a gap in r²SCAN+rVV10 is usually too narrow, so it needn't be nearer the real one than the gap without."], "caution": "Some of these results are doubtful; see the notes after them.", "structure": {"cell": {"a": 8.601, "c": 13.937}, "sites": [["Ca", "4c", 0, 0, 0], ["Ca", "16l", 0.1466, 0.6466, 0.1421], ["Bi", "4a", 0, 0, 0.25], ["Bi", "8h", 0.3429, 0.8429, 0], ["F", "4b", 0, 0.5, 0.25]], "relaxed_in": "r²SCAN+rVV10", "starting_structure": "a guess, made by putting other elements into another crystal's structure, and relaxing or resizing it with learned potentials"}, "values": {"host_band_gap_eV": 0.42, "stable_charges": [1, 0], "transition_levels": [{"charges": "+1/0", "above_valence_band_eV": 0.42, "below_conduction_band_eV": 0.0, "kind": "shallow donor"}]}, "ground_state": {"method": "r²SCAN+rVV10", "program": "our DFT code", "energy_above_hull_meV_per_atom": 0, "magnetic_order": "none"}, "notes_on_the_results": {"notes": ["VASP then ran HSE06 on two of the defect's structures and on the perfect cell, with the atoms held. Those are the states that were stable in r²SCAN or might become so, with any other spin that lay lowest in PBEsol but that neither of the two could hold, and the hybrid hasn't tested any other charge. The valence-band top is the perfect cell's highest level, moved by r²SCAN's step from its k-point to the true top, and the gap of 0.4 eV is HSE06's by our DFT code. Spin–orbit coupling is left out, and may narrow that gap by up to about 1 eV.", "As the Fermi level rises through the gap, the defect's charge goes from +1 to 0. (+1/0) is shallow: no deeper state of its electron was found, and a hydrogen-like model with a calculated band mass of 0.18 free-electron masses binds it by under 0.01 eV. No negative state was found to be stable in the gap.", "Counting from the valence-band top, the study from r²SCAN+rVV10's energies, in the same gap, has (+1/0) shallow, under 0.01 eV from the conduction-band bottom by a hydrogen-like model.", "At a charge of +1, it has 6 Bi at 3.26 to 3.50 Å and 8 Ca at 3.91 Å, where Ca had 6 Bi at 3.24 to 3.48 Å and 8 Ca at 3.84 Å.", "In HSE06 some of the charge is in a band at a charge of 0, so that state is left out.", "Where La has a partly filled d or f shell, its levels are less sure, since its structures and spins come from semilocal functionals, and a hybrid too can misplace such a shell. At a charge of −1 the extra electrons spread widely from each of the search's usual starting structures that settled in PBEsol, whose conduction band lies too low. So four distorted starting structures were relaxed again at a k-point where that band lies 0.44 eV higher. None gave a settled structure with those electrons localised in the gap. A DX centre isn't ruled out.", "These further numbers aren't settled. A state at a charge of 0 isn't counted, since some of the charge is in a band. If it is counted, then by HSE06's own states, at +1 and 0, (+1/0) lies 0.34 eV inside the conduction band. The energy of so spread an electron depends on the cell. At its one k-point, the perfect crystal's lowest empty level lies 0.54 eV above the conduction-band bottom, and the electron gains up to 0.06 eV by exchange with itself."], "on_the_method": {"known_error": "Twenty donors' levels were 0.13 eV from measured ones on average, but the eight deeper than 0.1 eV were 0.3 off and the worst 1.2."}}, "run_times": {"this_property": ["Our DFT code, r²SCAN single point, 2 runs (18 atoms): 12 s (16 k-points) and 19 s (75 k-points) on 4 vCPUs (AMD EPYC).", "Our DFT code, r²SCAN single point with band energies (18 atoms, 75 k-points, bands at 49 k-points): 19 s on 16 vCPUs (AMD EPYC).", "Our DFT code, r²SCAN single point with band energies (18 atoms, 75 k-points, bands at 3 k-points): 18 s on 4 vCPUs (AMD EPYC).", "Our DFT code, HSE06 single point with band energies (18 atoms, 32 k-points, bands at 1 k-point): 2.6 min on 16 vCPUs (AMD EPYC).", "Our DFT code, r²SCAN single point with band energies (18 atoms, 75 k-points, bands at 4 k-points): 16 s on 4 vCPUs (AMD EPYC).", "Our DFT code, r²SCAN DFPT permittivity and Born charges with their ground state (18 atoms, 16 k-points): 2.9 min on 16 vCPUs (AMD EPYC).", "Our DFT code, r²SCAN DFPT Γ-point phonons with their ground state (18 atoms, 16 k-points): 18 min on 16 vCPUs (AMD EPYC).", "pydefect, finite-size charge corrections, 11 runs: 2 s each on 4 vCPUs, summing to 22 s.", "Its runs, timed or not, include those on the perfect crystal, and the semilocal search for the defect's structures."]}}